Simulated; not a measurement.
{"film": "Ir", "face": "Ir(211)", "precursor": "Ir(cod)Cp", "co_reactants": ["CH3OH"], "abbreviations": {"cod": "1,5-cyclooctadiene, C8H12", "CpH": "cyclopentadiene, C5H6", "Cp": "cyclopentadienyl, C5H5"}, "about": "A calculated cycle of thermal atomic layer deposition (ALD), in growth on one face of the film itself, so it says nothing of nucleation on another material. Its values are calculated, and use a measurement only where they say so. The precursor and the process may never have been tried, and volatility wasn't calculated. * marks an adsorbed species, (g) a gas and (s) a solid. Formulas show which atoms are joined, and no multiple bonds.", "caveat": "In rev-vdW-DF2's tests of this slab with Cl, CO and an adatom, a finer k-mesh than the energies' moved an energy of adsorption by up to 0.008 eV (0.4%), a wider cell (where the site was the same) by 0.009 eV (0.5%), and more held layers by 0.02 eV (1.2%), where the percentages are of those energies' mean size.", "series": ["Thermal ALD on Ir(211) with CH3OH, in which the metal's precursor changes", "Thermal ALD on Ir(211) from Ir(cod)Cp, in which the co-reactant changes", "Thermal ALD from Ir(cod)Cp and CH3OH, in which the film or its face changes"], "conditions": "Ir(cod)Cp at 10 Pa for 2 s, then CH3OH at 100 Pa for 10 s, each followed by 5 s in vacuum.", "method": {"slab": "The slab was cut from the crystal at rev-vdW-DF2's lattice (a = 3.859 Å), and is 8.5 Å thick, with its lowest 50% of atoms held. It has (111) terraces three atoms wide, between (100) steps.", "dft": "Plane-wave PAW DFT in our DFT code. Each adsorbed fragment and each step was calculated alone on a slab about 11 to 14 Å wide. Learned potentials proposed poses and paths, and rev-vdW-DF2 gave the structures and the adsorbates' harmonic vibrations. r²SCAN+rVV10, optB88-vdW and RPBE are single points on those. optB88-vdW is close kin to rev-vdW-DF2, so their agreement shows little. RPBE has no dispersion, and can leave a molecule unbound on those structures, which acts as a false barrier to its landing, so its kinetics means little for bulky precursors.", "network": "The steps were listed by rule: the loss of each ligand, the scissions of small fragments, chosen transfers of H and of ligands, and the ways to volatile products. A step outside that list may be faster. A metal complex or silane that any of our cycles doses is taken only in the pose in which it lands, even where a step makes it on the face. Some have a form that is lower by 0.2 to about 2 eV, so such a step can be far too slow. A larger ligand breaks down only by the one or two routes that a rough search with the learned potential PET-MAD found easiest, and takes H in one order. That choice matters: for one Ru precursor, adding other cycles' carbon fragments cut the growth 7 to 600 times, and the precursor's own deposition thousands of times.", "rates": "Harmonic transition-state theory, on the adsorbates' own modes less a saddle's lowest, with those under 50 cm⁻¹ raised to that, and ideal gases with their full entropy. There's no tunnelling, and equivalent paths count once. Diffusion and a molecule's landing in its adsorbed state are assumed to have no barrier. An atom joins or leaves a solid, with no barrier, as a bare adatom. On a flat face a lone one usually lies well above the solid, so the last ligand may leave more easily at a real step or island. A metal atom can also do so with one of the face's O, as at a kink, and in a further run with one halogen. Either can give etching, which may or may not be real. Where DFT's layers of a compound film's own elements, or of Al or Zn, gather into islands, atoms also pass straight between those and the solids, which can speed etching as well as growth, though a step's values are a lone adatom's. Other atoms first have to leave theirs.", "simulation": "Our own mean-field rate equations, with 15 sites a nm² and nothing fitted to measurements, ran from the clean face for up to 100 cycles. Residues can go on building up for thousands, so even a growth that isn't marked as still changing may later fall, or stop. By-products never return, one with a metal, Si or B but no C or H leaves no faster than its vapour pressure in that functional allows (where it isn't also a reactant, and the calculated solids and 100 Pa of O2 can make it up; RPBE's is often many powers of ten above the others', and can give false etching), and the face keeps its structure. In a cycle, residues stay on top and block the face, and a solid that their chemical potentials favour is only noted. The precursor was also run by itself, on the steps that all its cycles on this face share, and once more with its metal's carbides, nitrides, oxides and phosphides free to grow and one atomic layer of the film within reach. Any carbon of its own can also become graphite, with no barrier, in a third such run, and in no other. In those three its own O, and its N except on a nitride, are crowded as its other fragments are. No other solid has a surface of its own, so the model can miss the growth of an oxide that ends a real window. The cycles ended sooner only where they repeated exactly, or were very slow to integrate. Any others are marked as still changing if their deposit varied by over 5% plus 0.005 atoms a nm² in the last 30, unless they swing. A swing's mean can depend on the time steps. Bare foreign adatoms that are under 1e-20 a site name no solid, unless the face also holds islands of them, or bare carbon chains.", "crowding": "A fragment's binding weakens as in DFT's layers of it, or of one with the same two or more atoms other than H, and steeply beyond the densest, which a small cell can make too sharp for a large ligand. Any other, and NH3, is raised by the layer's spreading pressure times its van der Waals footprint, and if it's volatile by at most its binding. Any attraction in DFT's layers is left out, unless single atoms gather into islands. A gas with a calculated vapour pressure counts as volatile above 1e-4 Pa, a sharp switch that can itself start or stop the growth. Only this cycle's own layers lend their curves, so another cycle on this face may crowd the same fragment differently. A molecule that may lie on top of the layer takes almost no room, so one that evaporates slowly can pile up past a layer. A metal complex's saddle is raised as its reactants are, and any other by the mean of its two sides. There are no hydrogen bonds between unlike species, so NH3 and H2O are hindered too much. In 5678 of our rev-vdW-DF2 calculations of a fragment or a saddle in a layer of another, made after this rule was chosen, the mean rise was 0.52 eV, and 0.80 eV by this rule, whose mean error was 0.50 eV (77% of the rises' mean size). 40% of those layers were of O, CO, Cl or F, and 75% on pure metals. A full layer can jam, since a step's products need their whole size in it, which can give a false lack of growth. Growth can be very sensitive to those sizes: making one residue 7% smaller cut one cycle's a hundredfold, and giving fragments that differ only in H their own sizes, in place of one, moved some onsets by over 200 K, in several functionals alike. The model also assumes that H crowds only H, that bare metal atoms crowd only each other, that a co-reactant's own O, N, halogen, Si, B, Al or Zn species crowd only each other (but for O beside a halide or oxide precursor), and that all the rest crowd each other. In DFT's layers those groups do crowd each other. The assumption stands in for a real layer's defects and for reactions on top of it, so the groups' amounts can add up to more than a real face holds. One further run has a single group. Where a layer was calculated in two cells, and its lone fragment binds more strongly in the wider one than in the narrower, that gain is left out, as is any smaller repulsion."}, "checks_against_measurements": ["This model missed our pass mark against published processes (70% of each outcome right, and temperatures within 50 K, better than guessing their median and 75% in order). So did an earlier version, whose cases guided its changes. It ran at its own doses, on flat faces, and is fitted to no case, but wasn't built blind to any. Growth counted, self-limited or not, at any temperature that the paper tried, unless one foreign solid stayed favoured. The figures are rev-vdW-DF2's. Its new cases are too few for a pass. Of 6 processes that grew the metal, it grew it in 3, but all of those are just old cases with one more dose. In 6 that grew an oxide or a nitride, it grew no metal, but nothing else either. For 7 precursors, its temperatures of decomposition were a mean 219 K from the published ones (42% of the absolute temperature; +162 K with its sign), or 120 K (23%; +40 K) if their carbon can become graphite, against 85 K for guessing their median. Many of the published ones are only upper bounds, and one is disputed. On the old cases, which are no test of the changes, it grew the metal in 19 of the 24 that did (RPBE in 4, and rev-vdW-DF2 in 2 if every adsorbate crowds every other), and wrongly in 3 of the 11 that didn't. It was off by 78 K (16%; +58 K) in 18 lowest reported temperatures of growth, against 47 K for guessing, and by 267 K (50%; +255 K) in 8 of decomposition, or 126 K (24%; +37 K) with graphite, against 86 K. Temperatures outside 50 to 650 °C count as those ends, and without graphite 9 of the 15 precursors didn't decompose below 650 °C. Most of the processes that grew the metal burn the ligands of Ru, Rh or Ir, and none confirms the model's growth from a chloride, or of a silicide or an aluminide.", "Against the tabulated enthalpies of 26 whole reactions of 12 precursors (halides, carbonyls and RuO₄), for each molecule of precursor, the mean absolute error was 1.57 eV (47% of the mean size) in rev-vdW-DF2, 1.59 (47%) in r²SCAN+rVV10, 1.94 (57%) in optB88-vdW and 1.76 (52%) in RPBE. Every one was too far uphill in every method, so the methods' spread doesn't show this error. VASP repeated three of them in all but RPBE, and was a further 0.05 to 0.36 eV uphill (2% to 13% of the error). In rev-vdW-DF2, 93 differences between them of over 0.3 eV (5.1 on average) were 15% off, and 95% had the right sign. So rev-vdW-DF2 missed our pass mark (0.5 eV and 15%). For 3 that burn two precursors' ligands, the mean absolute error was 5.53 eV (8.9% of the mean size) in rev-vdW-DF2, 4.46 (7.1%) in r²SCAN+rVV10, 5.67 (9.1%) in optB88-vdW and 4.88 (7.8%) in RPBE. So rev-vdW-DF2 missed our pass mark (the same).", "Against 15 barriers of small molecules on Ru, Rh, Ir and NiAl, derived from measurements (three are those of functionals that match molecular beams, one of them RPBE), the mean absolute error was 0.41 eV (46% of the mean size) in rev-vdW-DF2, 0.50 (55%) in r²SCAN+rVV10, 0.35 (39%) in optB88-vdW and 0.16 (18%) in RPBE. On average rev-vdW-DF2 put the 7 from the gas 0.56 eV (77%) too low, the 5 splittings on the surface 0.29 eV (31%) too low and the 3 recombinations 0.28 eV (22%) too high. In rev-vdW-DF2, 29 differences between them of over 0.2 eV (0.87 on average) were 58% off, and 86% had the right sign. So rev-vdW-DF2 missed our pass mark (0.2 eV and 25%, with differences under 50% off and 85% right in sign). RPBE met it. Trends between faces are barely tested. No measured case had a halogen, a precursor or a large ligand, or was on Mo or a silicide.", "Against 9 binding energies of H, O and small molecules on Ru, Rh and Ir, derived from measurements, the mean absolute error was 0.33 eV (29% of the mean size) in rev-vdW-DF2, 0.49 (43%) in r²SCAN+rVV10, 0.33 (29%) in optB88-vdW and 0.29 (25%) in RPBE. In rev-vdW-DF2, all of them were too strong. RPBE's error is mostly that of NH₃ and two alkanes, which it binds too weakly or not at all. In rev-vdW-DF2, 7 differences between them of over 0.2 eV (0.61 on average) were 25% off, and 100% had the right sign. So rev-vdW-DF2 missed our pass mark (0.2 eV and 25%, with differences under 50% off and 85% right in sign). Trends between faces are barely tested. No measured case had a halogen, a precursor or a large ligand, or was on Mo or a compound."], "this_network": {"fragments": 86, "steps": {"with a saddle": 112, "with no saddle on their lowest proposed path": 4, "with an estimated top": 1}, "layers": 13}, "how_steps_are_given": "Each functional's list is the reaction energy and the barrier (electronic, in eV), and log10 of the rate constant per second at 200, 300 and 400 °C. All are for the bare face, and count from reactants that lie apart, so crowding changes them. A rate is the constant times each reactant's coverage, and a landing's is for one site at its dose's pressure. The bonds and the prefactor are rev-vdW-DF2's, and the prefactor goes with the electronic barrier at 300 °C. The lists of fastest steps rank only scissions, chosen transfers and desorption, and not additions or most other reverse steps, which may be faster.", "cycle": {"simulation": "rev-vdW-DF2's at 650 °C", "outcome": "self-limited growth, with solid C favoured", "its mean cycle's balance for each Ir atom, to two figures, without traces but with side reactions, which an endless supply of gas can make huge": "Ir(cod)Cp(g) + 21 CH3OH(g) → Ir(s) + 9.8 HCHO(g) + 6.5 C2H2(g) + 11 CO(g) + 34 H2(g)", "route": "One closed route along that cycle's net flows, for one unit of Ir. Others run beside it, so its net reaction needn't be the balance. On balance this route takes up no CH3OH.", "net": {"reaction": "Ir(cod)Cp(g) → Ir(s) + 13/2 C2H2(g) + 2 H2(g)", "electronic energy, and free energy at 200, 300 and 400 °C with each gas at 1 bar, in eV": {"rev-vdW-DF2": [14.94, 7.98, 6.74, 5.49], "r²SCAN+rVV10": [15.86, 8.9, 7.66, 6.41], "optB88-vdW": [14.47, 7.51, 6.27, 5.02], "RPBE": [13.3, 6.34, 5.1, 3.85]}, "agreement": "The functionals agree on the sign at 300 °C, where they differ by up to 2.56 eV, or 40% of its mean size.", "by_other_methods": {"about": "Enthalpy at 298 K, partly from measurement. The gases and the solid's free atoms are in each method, in Gaussians, with rev-vdW-DF2's vibrations. The atoms condense by their elements' measured enthalpies of sublimation (CRC Handbook, 2000), and a compound forms from its elements in rev-vdW-DF2. It has no spin–orbit coupling, whose lowering of a heavy atom would put deposition further downhill. No rate or simulation uses it. Against the tabulated enthalpies of 12 reductions of gaseous halides and oxides by H₂, the mean absolute error was 0.46 eV (20% of the mean size) in ωB97M-V, 0.55 (23%) in ωB97M(2) and 0.35 (15%) in CCSD(T). So ωB97M-V missed our pass mark (0.5 eV and 15%). On the 26 reactions by which the slabs' methods were checked, the mean absolute error was 0.72 eV (21% of the mean size) in ωB97M-V, 0.85 (25%) in ωB97M(2) and 0.32 (9.4%) in CCSD(T). On the 3 that burn ligands, the mean absolute error was 1.68 eV (2.7% of the mean size) in ωB97M-V, 1.68 (2.7%) in ωB97M(2) and 0.32 (2.1%) in CCSD(T) (on the 1 that gave a value). No scored case had Rh or Ir.", "enthalpy_at_25_°C_eV": {"CCSD(T)": 13.45, "ωB97M-V": 13.73, "ωB97M(2)": 14.41}}}, "doses": [{"dose": "Ir(cod)Cp", "sum": "Ir(cod)Cp(g) → Ir(s) + 13/2 C2H2(g) + 2 H2(g)", "steps": [{"step": "Ir(cod)Cp(g) → Ir(cod)(Cp)*", "rev-vdW-DF2": [-4.24, 0.0, 3.6, 3.6, 3.5], "r²SCAN+rVV10": [-4.94, 0.0, 3.6, 3.6, 3.5], "optB88-vdW": [-4.05, 0.0, 3.6, 3.6, 3.5], "RPBE": [-0.86, 0.0, 3.6, 3.6, 3.2]}, {"step": "Ir(cod)(Cp)* → Ir(cyclo[CCH2CH2CHCHCH2CH2CH])(Cp)* + H*", "rev-vdW-DF2": [-1.72, 0.23, 11.8, 12.1, 12.3], "r²SCAN+rVV10": [-1.97, 0.24, 11.8, 12.0, 12.2], "optB88-vdW": [-1.66, 0.28, 11.3, 11.7, 11.9], "RPBE": [-1.98, 0.0, 13.0, 13.1, 13.1], "bonds_at_the_saddle": "C–H 1.40 Å", "log10_prefactor": 14.1}, {"step": "Ir(cyclo[CCH2CH2CHCHCH2CH2CH])(Cp)* → Ir(Cp)* + cyclo[CCH2CH2CHCHCH2CH2CH]*", "rev-vdW-DF2": [-0.17, 0.34, 9.4, 10.0, 10.5], "r²SCAN+rVV10": [-0.18, 0.37, 9.1, 9.8, 10.3], "optB88-vdW": [-0.14, 0.37, 9.2, 9.8, 10.3], "RPBE": [-0.53, 0.37, 9.2, 9.8, 10.3], "bonds_at_the_saddle": "Ir–C 2.61 Å", "log10_prefactor": 13.1}, {"step": "cyclo[CCH2CH2CHCHCH2CH2CH]* → cyclo[CCH2CH2CCHCH2CH2CH]* + H*", "rev-vdW-DF2": [-0.38, 0.25, 11.1, 11.4, 11.6], "r²SCAN+rVV10": [-0.35, 0.33, 10.2, 10.7, 11.0], "optB88-vdW": [-0.34, 0.3, 10.6, 11.0, 11.3], "RPBE": [-0.25, 0.38, 9.7, 10.2, 10.6], "bonds_at_the_saddle": "C–H 1.55 Å", "log10_prefactor": 13.6}, {"step": "cyclo[CCH2CH2CCHCH2CH2CH]* → cyclo[CCCH2CH2CCHCH2CH2]* + H*", "rev-vdW-DF2": [-0.88, 0.03, 13.0, 13.1, 13.1], "r²SCAN+rVV10": [-1.05, 0.0, 13.0, 13.1, 13.1], "optB88-vdW": [-0.81, 0.1, 12.6, 12.7, 12.7], "RPBE": [-0.87, 0.04, 13.0, 13.1, 13.1], "bonds_at_the_saddle": "C–H 1.32 Å", "log10_prefactor": 13.3}, {"step": "cyclo[CCCH2CH2CCHCH2CH2]* → cyclo[CCCH2CH2CHCCH2CH]* + H*", "rev-vdW-DF2": [-0.27, 0.73, 6.5, 7.6, 8.5], "r²SCAN+rVV10": [-0.33, 0.73, 6.5, 7.7, 8.5], "optB88-vdW": [-0.19, 0.83, 5.4, 6.8, 7.7], "RPBE": [-0.15, 0.87, 5.1, 6.5, 7.5], "bonds_at_the_saddle": "C–H 1.57 Å", "log10_prefactor": 14.1}, {"step": "cyclo[CCCH2CH2CHCCH2CH]* → CCH2CH2CHCCH2CHC*", "rev-vdW-DF2": [-0.14, 0.92, 3.9, 5.6, 6.7], "r²SCAN+rVV10": [-0.28, 0.89, 4.2, 5.8, 6.9], "optB88-vdW": [-0.09, 0.93, 3.8, 5.4, 6.6], "RPBE": [-0.01, 0.87, 4.4, 6.0, 7.1], "bonds_at_the_saddle": "C–C 1.93 Å", "log10_prefactor": 13.6}, {"step": "CCH2CH2CHCCH2CHC* → CCH2CH2CCCH2CHC* + H*", "rev-vdW-DF2": [-0.63, 0.95, 4.4, 5.9, 7.0], "r²SCAN+rVV10": [-0.73, 0.95, 4.4, 5.9, 7.0], "optB88-vdW": [-0.57, 1.18, 2.0, 4.0, 5.3], "RPBE": [-0.8, 1.49, -1.3, 1.2, 2.9], "bonds_at_the_saddle": "C–H 1.43 Å", "log10_prefactor": 14.3}, {"step": "CCH2CH2CCCH2CHC* → CCH2CH2C* + CCH2CHC*", "rev-vdW-DF2": [-0.3, 1.37, -1.0, 1.4, 3.2], "r²SCAN+rVV10": [-0.43, 1.38, -1.2, 1.3, 3.0], "optB88-vdW": [-0.28, 1.46, -2.0, 0.6, 2.4], "RPBE": [0.0, 1.69, -4.4, -1.4, 0.7], "bonds_at_the_saddle": "C–C 1.83 Å", "log10_prefactor": 13.4}, {"step": "Ir(Cp)* → Ir(cyclo[CCHCHCHCH])* + H*", "rev-vdW-DF2": [-0.19, 0.68, 7.2, 8.2, 9.0], "r²SCAN+rVV10": [-0.32, 0.63, 7.8, 8.7, 9.4], "optB88-vdW": [-0.08, 0.77, 6.3, 7.5, 8.3], "RPBE": [0.03, 0.78, 6.1, 7.3, 8.2], "bonds_at_the_saddle": "C–H 1.54 Å", "log10_prefactor": 14.2}, {"step": "Ir(cyclo[CCHCHCHCH])* → Ir* + cyclo[CCHCHCHCH]*", "rev-vdW-DF2": [0.27, -1.5, 1.1, 2.9], "r²SCAN+rVV10": [0.16, 1.43, -1.9, 0.7, 2.6], "optB88-vdW": [0.32, 1.32, -0.9, 1.6, 3.4], "RPBE": [0.55, 1.32, -0.8, 1.7, 3.4], "bonds_at_the_saddle": "Ir–C 2.53 Å", "log10_prefactor": 13.3}, {"step": "cyclo[CCHCHCHCH]* → CHCHCHCHC*", "rev-vdW-DF2": [-0.24, 1.07, 1.9, 3.9, 5.2], "r²SCAN+rVV10": [-0.19, 1.06, 2.0, 4.0, 5.3], "optB88-vdW": [-0.29, 1.13, 1.3, 3.3, 4.8], "RPBE": [-0.46, 1.06, 2.0, 4.0, 5.3], "bonds_at_the_saddle": "C–C 2.01 Å", "log10_prefactor": 13.3}, {"step": "CHCHCHCHC* → CCHCHCHC* + H*", "rev-vdW-DF2": [-0.28, 0.38, 10.7, 11.3, 11.7], "r²SCAN+rVV10": [-0.33, 0.32, 11.4, 11.9, 12.2], "optB88-vdW": [-0.19, 0.41, 10.4, 11.0, 11.4], "RPBE": [-0.08, 0.38, 10.7, 11.3, 11.7], "bonds_at_the_saddle": "C–H 1.38 Å", "log10_prefactor": 14.6}, {"step": "CCHCHCHC* → CCHCHCC* + H*", "rev-vdW-DF2": [-0.01, 0.83, 5.9, 7.2, 8.1], "r²SCAN+rVV10": [-0.2, 0.75, 6.8, 7.9, 8.8], "optB88-vdW": [0.1, 0.96, 4.5, 6.0, 7.1], "RPBE": [-0.12, 0.91, 5.0, 6.5, 7.5], "bonds_at_the_saddle": "C–H 1.61 Å", "log10_prefactor": 14.5}, {"step": "CCHCHCC* → CCHCHC* + C*", "rev-vdW-DF2": [-0.04, 1.28, 0.4, 2.7, 4.4], "r²SCAN+rVV10": [-0.12, 1.35, -0.3, 2.1, 3.8], "optB88-vdW": [-0.05, 1.14, 1.9, 4.0, 5.4], "RPBE": [-0.05, 1.12, 2.1, 4.1, 5.5], "bonds_at_the_saddle": "C–C 2.39 Å", "log10_prefactor": 14.0}, {"step": "CCH2CH2C* → CCH2CHC* + H*", "rev-vdW-DF2": [-0.06, 0.94, 4.4, 6.0, 7.0], "r²SCAN+rVV10": [-0.15, 0.89, 4.9, 6.4, 7.4], "optB88-vdW": [0.01, 1.06, 3.1, 4.9, 6.1], "RPBE": [-0.04, 1.08, 2.9, 4.7, 6.0], "bonds_at_the_saddle": "C–H 1.42 Å", "log10_prefactor": 14.2}, {"step": "CCH2CHC* → CCHCHC* + H*", "times": "2", "rev-vdW-DF2": [-0.28, 0.95, 4.3, 5.8, 6.9], "r²SCAN+rVV10": [-0.36, 0.94, 4.4, 5.9, 7.0], "optB88-vdW": [-0.15, 1.11, 2.6, 4.4, 5.7], "RPBE": [-0.19, 1.2, 1.7, 3.6, 5.0], "bonds_at_the_saddle": "C–H 1.52 Å", "log10_prefactor": 14.2}, {"step": "CCHCHC* → CHCHC* + C*", "times": "3", "rev-vdW-DF2": [-0.35, 1.17, 1.0, 3.1, 4.6], "r²SCAN+rVV10": [-0.51, 1.11, 1.6, 3.6, 5.0], "optB88-vdW": [-0.35, 1.21, 0.6, 2.8, 4.3], "RPBE": [-0.3, 1.25, 0.2, 2.4, 4.0], "bonds_at_the_saddle": "C–C 1.73 Å", "log10_prefactor": 13.4}, {"step": "CHCHC* → CHC* + CH*", "times": "3", "rev-vdW-DF2": [-0.16, 1.4, -1.1, 1.4, 3.2], "r²SCAN+rVV10": [-0.22, 1.37, -0.8, 1.6, 3.4], "optB88-vdW": [-0.1, 1.43, -1.5, 1.1, 2.9], "RPBE": [-0.15, 1.45, -1.6, 1.0, 2.8], "bonds_at_the_saddle": "C–C 2.07 Å", "log10_prefactor": 13.7}, {"step": "CH* → C* + H*", "times": "3", "rev-vdW-DF2": [0.05, 0.94, 4.4, 6.0, 7.1], "r²SCAN+rVV10": [-0.08, 0.89, 4.9, 6.4, 7.4], "optB88-vdW": [0.09, 0.99, 3.9, 5.5, 6.7], "RPBE": [0.12, 0.99, 3.9, 5.5, 6.7], "bonds_at_the_saddle": "C–H 1.51 Å", "log10_prefactor": 14.2}, {"step": "2 C* → C2*", "times": "7/2", "rev-vdW-DF2": [-0.08, 1.4, -1.5, 1.1, 2.9], "r²SCAN+rVV10": [0.02, 1.51, -2.7, 0.1, 2.1], "optB88-vdW": [-0.02, 1.4, -1.5, 1.1, 2.9], "RPBE": [0.0, 1.43, -1.9, 0.8, 2.6], "bonds_at_the_saddle": "C–C 2.25 Å", "log10_prefactor": 13.4}, {"step": "C2* + H* → CHC*", "times": "7/2", "rev-vdW-DF2": [-0.2, 0.87, 3.8, 5.4, 6.6], "r²SCAN+rVV10": [-0.09, 0.95, 2.9, 4.7, 6.0], "optB88-vdW": [-0.26, 0.87, 3.8, 5.4, 6.6], "RPBE": [-0.26, 0.87, 3.8, 5.4, 6.6], "bonds_at_the_saddle": "C–H 1.53 Å", "log10_prefactor": 13.1}, {"step": "CHC* + H* → C2H2*", "times": "13/2", "rev-vdW-DF2": [0.36, 0.86, 3.9, 5.5, 6.6], "r²SCAN+rVV10": [0.43, 0.92, 3.3, 5.0, 6.2], "optB88-vdW": [0.29, 0.86, 3.9, 5.5, 6.6], "RPBE": [0.38, 0.87, 3.8, 5.4, 6.6], "bonds_at_the_saddle": "C–H 1.50 Å", "log10_prefactor": 13.1}, {"step": "C2H2* → C2H2(g)", "times": "13/2", "rev-vdW-DF2": [3.42, 3.42, -18.4, -12.2, -7.8], "r²SCAN+rVV10": [3.82, 3.82, -22.6, -15.7, -10.8], "optB88-vdW": [3.21, 3.21, -16.2, -10.4, -6.3], "RPBE": [2.56, 2.56, -9.3, -4.6, -1.4], "log10_prefactor": 17.9}, {"step": "2 H* → H2*, with no saddle by assumption", "times": "2", "note": "Many starts of H2* fell apart as they relaxed on the learned potential PET-MAD, so the simulation lets it split and rejoin with no saddle, beside any path that has one. DFT didn't test that.", "reaction_energy_eV": {"rev-vdW-DF2": 1.48, "r²SCAN+rVV10": 1.76, "optB88-vdW": 1.35, "RPBE": 1.31}}, {"step": "H2* → H2(g)", "times": "2", "rev-vdW-DF2": [0.06, 0.06, 11.6, 11.6, 11.5], "r²SCAN+rVV10": [0.07, 0.07, 11.5, 11.5, 11.4], "optB88-vdW": [0.07, 0.07, 11.4, 11.4, 11.4], "RPBE": [-0.02, 0.0, 12.4, 12.2, 12.1], "log10_prefactor": 12.1}, {"step": "Ir* → Ir(s)", "reaction_energy_eV": {"rev-vdW-DF2": -0.52, "r²SCAN+rVV10": -0.51, "optB88-vdW": -0.49, "RPBE": -0.47}}]}]}, "competing_reactions": {"fastest_steps_of_each_reactant_and_ligand": {"Ir(cod)(Cp)*": [{"step": "Ir(cod)(Cp)* → Ir(cod)* + (Cp)*", "note": "Its lowest proposed path had no saddle. Any further barrier is the height of a pose on that path over the lowest one.", "rev-vdW-DF2": [-1.65, 0.13, 12.9, 13.1, 13.1], "r²SCAN+rVV10": [-1.72, 0.16, 12.6, 12.9, 13.1], "optB88-vdW": [-1.71, 0.12, 13.0, 13.1, 13.1], "RPBE": [-2.41, 0.0, 13.0, 13.1, 13.1], "log10_prefactor": 14.2}, {"step": "Ir(cod)(Cp)* → Ir(cyclo[CCH2CH2CHCHCH2CH2CH])(Cp)* + H*", "values": "as above"}, {"step": "Ir(cod)(Cp)* → Ir(Cp)* + cod*", "note": "Its top is the highest of several saddles.", "rev-vdW-DF2": [-1.47, 0.48, 8.7, 9.4, 9.9], "r²SCAN+rVV10": [-1.56, 0.44, 9.1, 9.8, 10.2], "optB88-vdW": [-1.54, 0.54, 8.1, 8.9, 9.5], "RPBE": [-2.21, 0.25, 11.2, 11.5, 11.7], "bonds_at_the_saddle": "Ir–C 3.26 Å", "log10_prefactor": 13.6}, {"step": "Ir(cod)(Cp)* → Ir(cod)Cp(g)", "rev-vdW-DF2": [4.24, 4.24, -25.4, -17.4, -11.9], "r²SCAN+rVV10": [4.94, 4.94, -32.8, -23.6, -17.1], "optB88-vdW": [4.05, 4.05, -23.3, -15.7, -10.5], "RPBE": [0.86, 0.86, 10.7, 12.3, 13.1], "log10_prefactor": 19.9}], "CH3OH*": [{"step": "CH3OH* → CH2OH* + H*", "rev-vdW-DF2": [-0.79, 0.46, 8.7, 9.3, 9.8], "r²SCAN+rVV10": [-0.92, 0.39, 9.4, 9.9, 10.3], "optB88-vdW": [-0.69, 0.56, 7.7, 8.5, 9.1], "RPBE": [-0.65, 0.56, 7.6, 8.4, 9.0], "bonds_at_the_saddle": "C–H 1.39 Å", "log10_prefactor": 13.4}, {"step": "CH3OH* → CH3O* + H*", "rev-vdW-DF2": [-0.77, 0.55, 8.5, 9.2, 9.7], "r²SCAN+rVV10": [-0.87, 0.63, 7.7, 8.6, 9.2], "optB88-vdW": [-0.75, 0.57, 8.3, 9.1, 9.6], "RPBE": [-0.69, 0.58, 8.2, 9.0, 9.5], "bonds_at_the_saddle": "O–H 1.39 Å", "log10_prefactor": 14.1}, {"step": "CH3OH* → CH3OH(g)", "rev-vdW-DF2": [0.92, 0.92, 7.0, 8.6, 9.6], "r²SCAN+rVV10": [1.11, 1.11, 5.0, 6.8, 8.1], "optB88-vdW": [0.93, 0.93, 6.9, 8.4, 9.5], "RPBE": [0.27, 0.27, 13.0, 13.1, 13.1], "log10_prefactor": 16.6}], "cod*": [{"step": "cod* → cyclo[CCH2CH2CHCHCH2CH2CH]* + H*", "rev-vdW-DF2": [-0.42, 0.41, 9.7, 10.2, 10.5], "r²SCAN+rVV10": [-0.59, 0.38, 10.0, 10.5, 10.8], "optB88-vdW": [-0.26, 0.58, 7.8, 8.7, 9.2], "RPBE": [-0.3, 0.65, 7.2, 8.1, 8.8], "bonds_at_the_saddle": "C–H 1.49 Å", "log10_prefactor": 13.8}, {"step": "cod* → cod(g)", "rev-vdW-DF2": [3.26, 3.26, -15.5, -9.5, -5.4], "r²SCAN+rVV10": [3.78, 3.78, -21.0, -14.1, -9.3], "optB88-vdW": [3.17, 3.17, -14.5, -8.7, -4.7], "RPBE": [1.5, 1.5, 3.3, 5.9, 7.8], "log10_prefactor": 19.1}], "(Cp)*": [{"step": "(Cp)* → cyclo[CCHCHCHCH]* + H*", "rev-vdW-DF2": [0.11, 1.16, 2.7, 4.6, 6.0], "r²SCAN+rVV10": [-0.1, 1.06, 3.8, 5.5, 6.7], "optB88-vdW": [0.25, 1.3, 1.2, 3.4, 4.9], "RPBE": [0.51, 1.56, -1.6, 1.1, 3.0], "bonds_at_the_saddle": "C–H 1.48 Å", "log10_prefactor": 14.8}]}, "the_precursor_alone": {"about": "One dose and purge of the precursor on the clean face at 400 °C, in rev-vdW-DF2's simulation.", "gases_given_off_less_taken_up_per_nm2": {"H2(g)": 7.4, "Ir(cod)Cp(g)": -1.6, "CpH(g)": 0.18}, "left_on_each_nm2": {"CHCHC*": 2.4, "CHCCCHCHC*": 1.7, "CCHCHCC*": 0.24, "CCHCHC*": 0.16}, "one_of_its_routes": "Ir(cod)Cp(g) → Ir(s) + 4/3 CHCCCHCHC* + 5/3 CHCHC* + 29/6 H2(g)", "steps": [{"step": "Ir(cod)Cp(g) → Ir(cod)(Cp)*", "values": "as above"}, {"step": "Ir(cod)(Cp)* → Ir(cod)* + (Cp)*", "values": "as above"}, {"step": "Ir(cod)* → Ir(cyclo[CCH2CH2CHCHCH2CH2CH])* + H*", "rev-vdW-DF2": [-0.63, 0.16, 12.1, 12.2, 12.2], "r²SCAN+rVV10": [-0.75, 0.1, 12.8, 12.7, 12.7], "optB88-vdW": [-0.53, 0.28, 10.8, 11.1, 11.3], "RPBE": [-0.56, 0.25, 11.1, 11.4, 11.5], "bonds_at_the_saddle": "C–H 1.43 Å", "log10_prefactor": 13.6}, {"step": "Ir(cyclo[CCH2CH2CHCHCH2CH2CH])* → Ir* + cyclo[CCH2CH2CHCHCH2CH2CH]*", "rev-vdW-DF2": [0.36, 1.82, -4.9, -1.6, 0.7], "r²SCAN+rVV10": [0.26, 1.94, -6.2, -2.6, -0.2], "optB88-vdW": [0.42, 1.72, -3.8, -0.7, 1.5], "RPBE": [0.52, 1.71, -3.7, -0.6, 1.6], "bonds_at_the_saddle": "Ir–C 2.33 Å", "log10_prefactor": 14.5}, {"step": "cyclo[CCH2CH2CHCHCH2CH2CH]* → cyclo[CCH2CH2CCHCH2CH2CH]* + H*", "values": "as above"}, {"step": "cyclo[CCH2CH2CCHCH2CH2CH]* → cyclo[CCCH2CH2CCHCH2CH2]* + H*", "values": "as above"}, {"step": "cyclo[CCCH2CH2CCHCH2CH2]* → cyclo[CCCH2CH2CHCCH2CH]* + H*", "values": "as above"}, {"step": "cyclo[CCCH2CH2CHCCH2CH]* → CCH2CH2CHCCH2CHC*", "values": "as above"}, {"step": "CCH2CH2CHCCH2CHC* → CCH2CH2CCCH2CHC* + H*", "values": "as above"}, {"step": "CCH2CH2CCCH2CHC* → CCH2CH2C* + CCH2CHC*", "values": "as above"}, {"step": "(Cp)* → cyclo[CCHCHCHCH]* + H*", "values": "as above"}, {"step": "cyclo[CCHCHCHCH]* → CHCHCHCHC*", "values": "as above"}, {"step": "CHCHCHCHC* → CCHCHCHC* + H*", "values": "as above"}, {"step": "CCHCHCHC* → CCHCHCC* + H*", "values": "as above"}, {"step": "CCHCHCC* → CCHCHC* + C*", "values": "as above"}, {"step": "CCH2CH2C* → CCH2CHC* + H*", "values": "as above"}, {"step": "CCH2CHC* → CCHCHC* + H*", "times": "2", "values": "as above"}, {"step": "CCHCHC* → CHCHC* + C*", "times": "5/3", "values": "as above"}, {"step": "C* + H* → CH*", "times": "4/3", "rev-vdW-DF2": [-0.05, 0.89, 3.9, 5.6, 6.7], "r²SCAN+rVV10": [0.08, 0.97, 3.1, 4.9, 6.1], "optB88-vdW": [-0.09, 0.9, 3.8, 5.5, 6.7], "RPBE": [-0.12, 0.87, 4.1, 5.7, 6.9], "bonds_at_the_saddle": "C–H 1.51 Å", "log10_prefactor": 13.4}, {"step": "CH* + C* → CHC*", "times": "4/3", "rev-vdW-DF2": [-0.23, 1.12, 1.4, 3.5, 4.9], "r²SCAN+rVV10": [-0.16, 1.18, 0.8, 3.0, 4.5], "optB88-vdW": [-0.19, 1.12, 1.4, 3.4, 4.9], "RPBE": [-0.15, 1.17, 0.9, 3.0, 4.5], "bonds_at_the_saddle": "C–C 2.28 Å", "log10_prefactor": 13.3}, {"step": "CCHCHC* + CHC* → CHCCCHCHC*", "times": "4/3", "rev-vdW-DF2": [0.47, 1.54, -3.1, -0.3, 1.8], "r²SCAN+rVV10": [0.6, 1.69, -4.8, -1.6, 0.6], "optB88-vdW": [0.3, 1.46, -2.3, 0.4, 2.4], "RPBE": [0.37, 1.6, -3.8, -0.8, 1.3], "bonds_at_the_saddle": "C–C 1.76 Å", "log10_prefactor": 13.3}, {"step": "2 H* → H2*, with no saddle by assumption", "times": "29/6", "values": "as above"}, {"step": "H2* → H2(g)", "times": "29/6", "values": "as above"}, {"step": "Ir* → Ir(s)", "values": "as above"}]}, "by_thermodynamics": {"about": "Each reactant's most favourable overall reaction by itself or with the film, whatever its rate, among the calculated solids and this network's gases, by rev-vdW-DF2's free energy at 300 °C.", "Ir(cod)Cp": {"reaction": "Ir(cod)Cp(g) → Ir(s) + 35/4 C(s) + 17/4 CH4(g)", "electronic energy, and free energy at 200, 300 and 400 °C with each gas at 1 bar, in eV": {"rev-vdW-DF2": [-5.72, -8.02, -8.45, -8.87], "r²SCAN+rVV10": [-5.9, -8.21, -8.64, -9.05], "optB88-vdW": [-5.9, -8.2, -8.63, -9.05], "RPBE": [-4.98, -7.28, -7.71, -8.12]}, "agreement": "The functionals agree on the sign at 300 °C, where they differ by up to 0.93 eV, or 11% of its mean size."}, "CH3OH": {"reaction": "CH3OH(g) → 1/4 CO2(g) + 3/4 CH4(g) + 1/2 H2O(g)", "electronic energy, and free energy at 200, 300 and 400 °C with each gas at 1 bar, in eV": {"rev-vdW-DF2": [-0.68, -0.99, -1.04, -1.09], "r²SCAN+rVV10": [-0.7, -1.01, -1.06, -1.11], "optB88-vdW": [-0.68, -0.99, -1.04, -1.1], "RPBE": [-0.78, -1.09, -1.15, -1.2]}, "agreement": "The functionals agree on the sign at 300 °C, where they differ by up to 0.11 eV, or 10% of its mean size."}}, "decomposition_in_the_gas": {"method": "Single points in Gaussian bases in our DFT code, on PBE0-D3(BJ) structures, for the single steps that a search with the learned potential OrbMol-v2 found likeliest. Saddles have transition-state theory's rates, and bonds that break without one a ceiling, from rejoining at every collision. The rates are for 10 Pa of the vapour in 100 Pa of N2, and are forward ones alone, so less is lost where the products rejoin. Surfaces, chains and routes of several steps aren't counted, and can be far faster. Against 5 measured rates of silanes' and aluminium alkyls' eliminations at high pressure, the rates were off by a mean factor of 18.1 in ωB97M-V, 19.8 in PBE0-D3(BJ) and 86.0 in r²SCAN-D4. As free-energy barriers, in ωB97M-V, 8 differences between them of over 0.2 eV (0.68 on average) were 29% off, and 100% had the right sign. So ωB97M-V missed our pass mark (tenfold, with differences under 50% off and 85% right in sign). No transition metal's rate was checked, nor the slowing at low pressure. These rates aren't in the simulation.", "Ir(cod)Cp": {"fastest_at_400_°C": "Ir(cod)Cp → Ir(cyclo[CH2CH2CHCHCH2CHCHCH])Cp + H", "doubts": ["A cyclic diene can pass its hydrogens to the metal and on to another ligand, or lose them as H2, in several steps, which the total lacks."], "log10 of a ceiling on the calculated channels' forward rate per second at 200, 300 and 400 °C": {"ωB97M-V": [-25.0, -17.6, -12.3], "PBE0-D3(BJ)": [-23.2, -16.1, -11.0], "r²SCAN-D4": [-22.3, -15.3, -10.4], "ωB97M(2)": [-25.1, -17.7, -12.4]}}, "CH3OH": {"fastest_at_400_°C": "CH3OH → CH3 + OH", "log10 of a ceiling on the calculated channels' forward rate per second at 200, 300 and 400 °C": {"ωB97M-V": [-27.2, -20.1, -15.0], "PBE0-D3(BJ)": [-26.3, -19.3, -14.4], "r²SCAN-D4": [-24.5, -17.9, -13.2], "ωB97M(2)": [-27.5, -20.3, -15.2], "CCSD(T)": [-26.8, -19.7, -14.8]}}}}, "simulated_growth": {"about": "Simulated every 25 °C. Growth is the metal's atoms a nm² in the last cycle, and counts from 0.15. It's unlimited, as in chemical vapour deposition, if it's over 30 or if a dose of the precursor by itself still deposits over a quarter as much after 200 to 1,900 s of it, on the shared steps, which lack any traps or routes that this cycle's add. That deposit may then still be changing, by tenfold or more. What one reactant deposits otherwise is named at about that share, and etching is a net loss of the metal. Such rates assume an endless supply of gas. Self-limited growth needn't be saturated, since the cycle may clear the residues that stop a reactant by itself. A window is where growth is self-limited, the metal's share of the deposit is within 9 at.% of the film's, the precursor doesn't go on depositing with its residues, and no foreign solid is named. One is named only if it's favoured at the end of every dose (in unlimited growth, of the precursor's), among the elements and the incomplete set of compounds, nearly all binary, that were calculated. The face also has to hold over one atom a nm² of each of its foreign elements, even if only in whole ligands, so a solid may be favoured within a window too. Of several, the one that gains most for each of its atoms is named, though another may be more stable. Where the cycles swing, and no solid passes that test in all of them, one that passes it in over half of them is named. Wherever growth passed those tests as self-limited, up to five cycles were also run with the precursor's dose 100 times as long, and likewise with that of any co-reactant with Al or Zn. The precursor's part of a deposit is its metal, and that co-reactant's is all the rest. Unless that part was then under 4.5 atoms a nm², or under 7.5 times the usual growth, whole runs followed with the dose 10 and 100 times as long, and one that swings gives its mean. A rise from one length to the next is steep if each usual dose's length adds over 0.15 atoms a nm², and over a quarter of the usual growth. Growth doesn't count as self-limited where that part passes 45 atoms a nm² (80 for the precursor on a metal, with a co-reactant of Si or B, or with one of Al or Zn where the precursor alone deposits under 0.15) with or after a steep rise, even if it then levels off. Where the hundredfold dose gave under 45, but over 13.5 and over 22.5 times the usual growth, a dose 1,000 times as long was run too, which counts only if its own rise is steep. All those runs start from the clean face, which a longer dose can poison sooner, so a rise can be missed. The amounts are given up to 400 °C, and not for the further runs. All four functionals put every checked deposition from a halide, a carbonyl or RuO4 too far uphill, by about half of its enthalpy's mean size, so a lack of growth, or etching, may be false even where they agree.", "doubt": "In the model all sites are alike, and each fragment and top has the best place that was found, so on this face every site can act as the step's edge, and the terraces have no paths of their own. As the precursor lands, a ligand already lets go of much of its hold on the metal, so its binding includes that, and its first barriers aren't those of the whole molecule. Whether a search finds such a form is partly chance, and can make similar precursors' binding differ by over 2 eV. The precursor's carbon has no sink in the model's main runs, so any that stays shuts the face, and limits the growth by assumption. A lack of deposition by the precursor alone, or a window's upper end, is therefore no sign that it's stable. In the other limit, if its carbon can also become graphite with no barrier, which may be too easy, the precursor alone first goes on depositing at 400 °C in rev-vdW-DF2. Only bare C atoms and chains become graphite, so any other fragments can jam the face, and delay that by over 100 K.", "rev-vdW-DF2": {"outcomes": {"50 to 625 °C": "no growth of Ir, with solid C favoured", "650 °C": "self-limited growth, with solid C favoured"}, "°C": [100, 150, 200, 250, 300, 350, 400], "Ir in a cycle": [0, 0, 0, 0, 0, 0, 0], "Ir from the precursor alone, with no sink for its carbon": [0, 0, 0, 0, 0, 0, 0], "Ir from the precursor alone, if its residues can form solids, and its carbon graphite, with no barrier": [0, 0, 0, 0, 0, 0, 1.9], "where_the_layer_swings_from_cycle_to_cycle_so_that_the_last_ones'_mean_is_given": "625 to 650 °C", "C left in broken ligands by its first dose": [26, 26, 26, 25, 22, 20, 20], "at_400_°C_where_the_cycles_give_no_growth": {"left_on_each_nm2": {"CHCCCHCHC*": 3.6, "CHCHC*": 0.14}, "most_limiting_step": "The face is still slowly filling with C, of which the doses remove less than they bring."}}, "r²SCAN+rVV10": {"outcomes": {"50 to 650 °C": "no growth of Ir, with solid C favoured"}, "°C": [100, 150, 200, 250, 300, 350, 400], "Ir in a cycle": [0, 0, 0, 0, 0, 0, 0], "Ir from the precursor alone, with no sink for its carbon": [0, 0, 0, 0, 0, 0, 0], "Ir from the precursor alone, if its residues can form solids, and its carbon graphite, with no barrier": [0, 0, 0, 0, 0, 0, 1.9], "where_the_layer_swings_from_cycle_to_cycle_so_that_the_last_ones'_mean_is_given": "650 °C", "C left in broken ligands by its first dose": [17, 25, 24, 23, 23, 21, 20], "at_400_°C_where_the_cycles_give_no_growth": {"left_on_each_nm2": {"CHCHC*": 2.2, "CHCCCHCHC*": 2.2}}}, "optB88-vdW": {"outcomes": {"50 to 575 °C": "no growth of Ir, with solid C favoured", "600 to 650 °C": "self-limited growth, with solid C favoured"}, "°C": [100, 150, 200, 250, 300, 350, 400], "Ir in a cycle": [0, 0, 0, 0, 0, 0, 0], "Ir from the precursor alone, with no sink for its carbon": [0, 0, 0, 0, 0, 0, 0], "Ir from the precursor alone, if its residues can form solids, and its carbon graphite, with no barrier": [0, 0, 0, 0, 0, 0, 2.2], "still_changing_in_the_last_cycle": "400 °C", "where_the_layer_swings_from_cycle_to_cycle_so_that_the_last_ones'_mean_is_given": "475 and 550 to 600 °C", "C left in broken ligands by its first dose": [26, 26, 26, 26, 24, 20, 20], "at_400_°C_where_the_cycles_give_no_growth": {"left_on_each_nm2": {"CHCCCHCHC*": 3.0, "CHCHC*": 0.94}, "most_limiting_step": "The face is still slowly filling with C, of which the doses remove less than they bring."}}, "RPBE": {"outcomes": {"50 to 650 °C": "no growth of Ir, with solid C favoured"}, "°C": [100, 150, 200, 250, 300, 350, 400], "Ir in a cycle": [0, 0, 0, 0, 0, 0, 0], "Ir from the precursor alone, with no sink for its carbon": [0, 0, 0, 0.0076, 0, 0, 0], "Ir from the precursor alone, if its residues can form solids, and its carbon graphite, with no barrier": [0, 0, 0, 0.0099, 1.4, 7.8, 41], "C left in broken ligands by its first dose": [8.6, 9.6, 11, 12, 12, 10, 8.2], "at_400_°C_where_the_cycles_give_no_growth": {"left_on_each_nm2": {"C2*": 5.2, "CHCCCHCHC*": 0.21}, "most_limiting_step": "CH3OH* → CH3O* + H*, in the dose and purge of CH3OH. Its barrier on the bare face is 0.58 eV. Made ten times faster both ways, it raises the growth a few cycles later from 1.7e-08 to 8.5e-07, the most of 40 tried that pile up no residue. Over the last 20 of 200 more cycles the mean growth is 0.00013 with that haste, and 4.4e-08 without."}}, "rev-vdW-DF2, if every adsorbate crowds every other": {"50 to 650 °C": "no growth of Ir, with solid C favoured"}}, "one_simulated_cycle": {"about": "The mean of the last 40 of the 100 cycles, which swing, of rev-vdW-DF2's simulation at 650 °C, on each nm². Only the largest amounts are given.", "doses": [{"dose": "Ir(cod)Cp", "gases_given_off_less_taken_up": {"H2(g)": 0.57, "C2H2(g)": 0.43, "Ir(cod)Cp(g)": -0.18}, "left_after_its_purge": {"C2*": 5.0, "CHCCCHCHC*": 0.47, "C*": 0.12}}, {"dose": "CH3OH", "gases_given_off_less_taken_up": {"H2(g)": 5.5, "CH3OH(g)": -3.7, "CO(g)": 2.0, "HCHO(g)": 1.8, "C2H2(g)": 0.74}, "left_after_its_purge": {"C2*": 5.4, "C*": 0.12, "CHCCCHCHC*": 0.12}}]}, "simulated_window_up_to_400_°C": {"rev-vdW-DF2": "none", "r²SCAN+rVV10": "none", "optB88-vdW": "none", "RPBE": "none", "agreement": "No functional has one.", "rev-vdW-DF2, if every adsorbate crowds every other": "none"}}